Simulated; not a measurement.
{"formula": "Li2Ag2HgF6", "space_group": "C2/m", "property": "effective masses", "method": {"name": "r²SCAN without spin–orbit coupling or phonons, as the bare bands' conductivity masses, averaged over each edge's carriers at 300 K", "program": "The DFT code and BoltzTraP2 26.3.1"}, "notes": ["A carrier's mass is the harmonic mean over directions.", "The distance to the next band is the least at one k-point, among the states within 0.1 eV of the edge.", "Spin–orbit coupling on its heavy atoms can change the masses markedly.", "Values are capped at 50 mₑ. A heavier mass is only rough, and the interpolation's noise can make it far too light.", "Coordinates of k are in the reciprocal axes of the conventional cell.", "The remaining notes are on the crystal's structure and ground state.", "r²SCAN puts Cu's and Ag's filled d levels too high, so such a compound's gap is typically 1 to 2 eV too narrow, and can close."], "caution": "Some of these results are doubtful; see the notes after them.", "structure": {"cell": {"a": 5.417, "b": 9.38, "c": 6.03, "beta": 109.15}, "sites": [["Li", "4g", 0, 0.3355, 0], ["Ag", "4h", 0, 0.1607, 0.5], ["Hg", "2a", 0, 0, 0], ["F", "4i", 0.2968, 0, 0.7989], ["F", "8j", 0.2424, 0.1894, 0.1975]], "relaxed_in": "r²SCAN", "starting_structure": "a calculated one from the Alexandria database"}, "values": {"electron_mass_mₑ": 0.53, "electron_masses_by_direction_mₑ": {"at 5° from [101]": 0.49, "along b": 0.51, "at 12° from [10−1]": 0.61}, "electron_density_of_states_mass_mₑ": 0.53, "effective_density_of_conduction_states_at_300_K_per_cm3": 9.6e+18, "conduction_bottom_at": "Γ", "distance_to_the_next_conduction_band_eV": 4.07, "hole_mass_mₑ": 3.4, "hole_masses_by_direction_mₑ": {"along [101]": 1.2, "along b": 25, "at 7° from [10−1]": "over 50"}, "hole_density_of_states_mass_mₑ": 14, "effective_density_of_valence_states_at_300_K_per_cm3": 1.3e+21, "valence_top_at": "zone-boundary point k = (0.5, 0.5, −0.5)", "distance_to_the_next_valence_band_eV": 0.07}, "ground_state": {"method": "r²SCAN", "program": "dft", "energy_above_hull_meV_per_atom": 68, "magnetic_order": "none"}, "notes_on_the_results": {"notes": ["Holes, whose edge lies at the zone-boundary point k = (0.5, 0.5, −0.5): 1.20 mₑ along [101], 25.4 along b and 340 at 7° from [10−1], with a harmonic mean of 3.44. Their density-of-states mass, with all bands and valleys, is 14.2 mₑ. At the edge's own wavevector, the next band lies 0.29 eV lower. Among the states within 0.1 eV of the edge, that vertical distance falls to about 0.07 eV.", "The gap of these bands, 1.16 eV, is well under HSE06's with spin–orbit coupling, 2.46, so their edges may be other states than the real ones, or have other shapes."], "on_the_method": {"known_error": "We have no test on bands as narrow as its holes', whose masses depend strongly on the functional, and whose real carriers often hop as small polarons."}}, "run_times": {"this_property": ["r²SCAN single point with band energies (11 atoms, 63 k-points, bands at 129 k-points): 32 s on 4 vCPUs (Intel Xeon).", "r²SCAN single point with band energies, 4 runs (11 atoms, 63 k-points): from 11 s (bands at 290 k-points) to 25 s (bands at 320 k-points) on 16 vCPUs (Intel Xeon), summing to 66 s.", "BoltzTraP2, band interpolation and Boltzmann transport (11 atoms, 5 bands, 642 irreducible k-points): 14 s on 4 vCPUs (Intel Xeon).", "Together these used 21 vCPU-minutes."]}}